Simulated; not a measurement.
{"formula": "SrSnTa2O7", "space_group": "I-4m2", "property": "band gap under pressure", "method": {"name": "r²SCAN, from cells of slightly less and more volume with the shape and atoms relaxed, at 0 K", "program": "dft", "known_error": "In our tests of r²SCAN on nine mostly stiff crystals without moments, the gap's dE/d ln V was on average 1.0 eV from the measured one and its dE/dP 7 meV per GPa, though a soft crystal's error per GPa can be many times that."}, "notes": ["The slopes leave out spin–orbit coupling, which can change them."], "caution": "Some of these results are doubtful; see the notes after them.", "values": {"gap_slope_with_pressure_meV_per_GPa": -85.6, "gap_slope_with_log_volume_eV": 12.1, "least_direct_gap_slope_with_log_volume_eV": 4.92, "hydrostatic_bulk_modulus_GPa": 142}, "structure": {"cell": {"a": 3.952, "c": 20.946}, "sites": [["Sr", "2a", 0, 0, 0], ["Sn", "2c", 0, 0.5, 0.25], ["Ta", "4e", 0, 0, 0.4007], ["O", "2b", 0, 0, 0.5], ["O", "4e", 0, 0, 0.3099], ["O", "4f", 0, 0.5, 0.0915], ["O", "4f", 0, 0.5, 0.5879]], "relaxed_in": "r²SCAN", "starting_structure": "a calculated one from the Alexandria database"}, "ground_state": {"method": "r²SCAN", "program": "dft", "energy_above_hull_meV_per_atom": 126, "band_gap_eV": 0.76, "band_gap_with_spin_orbit_eV": 0.74, "magnetic_order": "none"}, "notes_on_the_results": {"notes": ["With 2% less and more volume (steps of 0.02 in ln V), and the shape and atoms relaxed, the pressure changes by +2.95 and −2.72 GPa, which is a bulk modulus of 142 GPa. Each 1% of volume changes a by 0.23% and c by 0.55%.", "The r²SCAN gap changes by −247 meV when squeezed and by +238 meV when stretched, so dE/d ln V is 12.13 eV and dE/dP is −85.6 meV per GPa.", "The least direct gap changes by −102 meV when squeezed and by +95 meV when stretched, so its dE/d ln V is 4.92 eV and its dE/dP is −34.7 meV per GPa.", "Its elastic constants didn't settle whether the structure is mechanically stable, and these results are for it with its symmetry kept.", "The remaining notes are on the crystal's structure and ground state.", "At its size, the gap in r²SCAN is typically 20 to 40% too narrow, by our tests, and can be under half the real one."]}, "run_times": {"this_property": ["r²SCAN relaxation in a fixed cell, 5 runs (11 atoms, 256 k-points): from 8 s (1 step) to 13 s (5 steps) on 16 vCPUs (Intel Xeon), summing to 51 s.", "r²SCAN single point with band energies, 3 runs (11 atoms): from 14 s (64 k-points, bands at 26 k-points) to 18 s (128 k-points, bands at 29 k-points) on 4 vCPUs (Intel Xeon), summing to 50 s.", "Together these used 17 vCPU-minutes."]}}